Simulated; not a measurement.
{"formula": "FeCo4Al3", "space_group": "P4/mmm", "property": "magnetic ground state among collinear orders", "method": {"name": "r²SCAN", "program": "dft", "known_error": "On metals of V to Ni other than oxides and halides in our tests, it told rightly whether a magnet has a net moment or is an antiferromagnet in 82 of 96, made strong magnets' net moments 14% too large on average, and gave moments to 13 of 22 that have no magnetic order. Its competing phases and elements may have used one too. Put on one zero, their energies agreed within 0.13 meV per atom in nine of ten, but about one magnetic run in fifty ended in another state."}, "notes": ["The moments are spins alone, and a site's is that within a sphere whose radius is about 0.4 of its atom's shortest bond.", "A label such as Co1 counts that element's sites, in the structure's order.", "The polarisation is averaged over about 0.1 eV.", "Moments that are too large can reverse the polarisation's sign, as they do in iron.", "r²SCAN puts the magnetic metals Cr, Fe and Co too low in energy beside many of their compounds, so one that has been made can seem unstable, most of all where that element is among its competing phases.", "In our tests r²SCAN made most magnetic metals' net moments too large, a few by over half. A weak moment can be several times too large, and even a large one may not be real."], "caution": "Some of these results are doubtful; see the notes after them.", "values": {"magnetic_order": "ferromagnetic", "kind_of_order_is_decided_in_this_method": false, "net_moment_μB_per_formula_unit": 5.45, "magnetisation_T": 0.7, "site_moments_μB": {"Fe": 3.03, "Co1": 1.45, "Al2": -0.04}, "spin_polarisation_at_fermi_level_percent": 45, "list_of_orders": [{"order": "spins opposed in none of the Co1–Fe pairs at 2.43 Å, none of the Co1–Co1 pairs at 2.76 Å and all at 8.65 Å", "energy_meV_per_magnetic_atom": -0.9}, {"order": "parallel spins", "energy_meV_per_magnetic_atom": 0}, {"order": "spins opposed in 1/4 of the Co1–Fe pairs at 2.43 Å, none of the Co1–Co1 pairs at 2.76 Å and none at 8.65 Å", "energy_meV_per_magnetic_atom": 182}]}, "structure": {"cell": {"a": 2.827, "c": 11.403}, "sites": [["Fe", "1a", 0, 0, 0], ["Co", "2h", 0.5, 0.5, 0.1208], ["Co", "2h", 0.5, 0.5, 0.3754], ["Al", "1b", 0, 0, 0.5], ["Al", "2g", 0, 0, 0.2493]], "relaxed_in": "r²SCAN", "starting_structure": "a calculated one from the Alexandria database"}, "ground_state": {"method": "r²SCAN", "program": "dft", "energy_above_hull_meV_per_atom": 21}, "notes_on_the_results": {"notes": ["By their coarse meshes of k-points, the list's energies can be several meV off.", "The magnetic order is undecided, since the lowest states are too close to rank with confidence. One of them has opposed spins and no net moment, and the values are for another.", "No state is clearly lower than this one, of those found from 15 collinear starts. The list's distances and energies, per magnetic atom, are from rougher runs with fewer k-points, on the structure relaxed from parallel spins. With the two compared states relaxed and with the full k-points, the best other state lies 0.3 meV per magnetic atom lower. That is so slight that parallel spins are shown by convention. The list leaves out further states, from +258 up. The atoms that count as magnetic here are all of the Fe and half of the Co."]}}